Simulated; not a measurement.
{"formula": "Li3CrF6", "space_group": "Pna2_1", "property": "electronic permittivity and Born charges", "method": {"name": "HSE06 perturbation theory, with the ions held, on the structure from r²SCAN+U (U = 1 eV on Cr), in its magnetic order", "program": "dft", "known_error": "In our tests of HSE06 on 15 magnetic insulators, beside four in which it gave no value or didn't finish, the electronic permittivity was typically 6% from the measured one, and no crystal's mean error was much over 10%, except in two compounds of Eu, whose values were 20 and 51% too high."}, "notes": ["The indices and the reflectance, at normal incidence, hold well below the gap and above the vibrations, and the polarisability is by Clausius and Mossotti's relation. A single permittivity is a mean over directions, and the single index and the reflectance follow from the mean electronic permittivity. The principal indices are listed lowest first, and the birefringence is their spread.", "Tensors have x along a and y in the plane of a and b, and a Born tensor is that of the atom at its site's listed position, with a row for each direction of the field. An element's sites are numbered in the structure's order.", "The structure's stability wasn't tested in HSE06.", "The remaining notes are on the crystal's structure and ground state.", "In our tests on five chlorides and bromides, the gap in r²SCAN with a U was up to 1.5 eV too narrow. We have tested no fluoride, whose gap may be several eV too narrow.", "r²SCAN+U can choose the wrong magnetic order, or give one to a crystal that really has none."], "caution": "The crystal's structure or ground state is in some doubt; see the notes after the results.", "structure": {"cell": {"a": 9.502, "b": 8.375, "c": 4.971}, "sites": [["Li", "4a", 0.1018, 0.0522, 0], ["Li", "4a", 0.1257, 0.6399, 0.4914], ["Li", "4a", 0.1489, 0.4492, 0.9971], ["Cr", "4a", 0.1286, 0.2606, 0.4977], ["F", "4a", 0.01, 0.4166, 0.6735], ["F", "4a", 0.0221, 0.256, 0.1716], ["F", "4a", 0.0229, 0.0923, 0.6529], ["F", "4a", 0.2299, 0.4398, 0.3516], ["F", "4a", 0.2395, 0.2666, 0.817], ["F", "4a", 0.249, 0.1111, 0.317]], "relaxed_in": "r²SCAN+U (U = 1 eV on Cr)", "starting_structure": "a calculated one from the Materials Cloud three-dimensional crystals database, as copied in the data set Massive Atomic Diversity"}, "values": {"electronic_permittivity": 2.14, "refractive_index": 1.46, "principal_refractive_indices": [1.445, 1.469, 1.476], "birefringence": 0.03, "reflectance_below_the_gap": 0.035, "electronic_polarisability_Å3_per_formula_unit": 6.51, "electronic_permittivity_tensor": [[2.09, 0, 0], [0, 2.16, 0], [0, 0, 2.18]], "born_charges_e": [{"site": "Li1", "mean": 1.1, "tensor": [[1.05, 0.03, -0.08], [0, 1.15, -0.03], [0.03, 0.03, 1.11]]}, {"site": "Li2", "mean": 1.13, "tensor": [[1.18, 0.02, 0.05], [0, 1.05, 0.02], [-0.05, -0.01, 1.15]]}, {"site": "Li3", "mean": 1.08, "tensor": [[0.99, 0.03, -0.09], [0, 1.12, -0.01], [-0.01, 0.02, 1.14]]}, {"site": "Cr", "mean": 2.99, "tensor": [[2.76, -0.02, 0.01], [-0.03, 3.05, 0], [-0.02, 0.04, 3.14]]}, {"site": "F1", "mean": -1.07, "tensor": [[-1.07, 0.34, 0.19], [0.35, -1.14, -0.22], [0.21, -0.22, -1.0]]}, {"site": "F2", "mean": -1.05, "tensor": [[-0.97, 0.06, -0.36], [0.04, -0.8, 0.02], [-0.38, 0.03, -1.38]]}, {"site": "F3", "mean": -1.04, "tensor": [[-0.96, -0.41, 0.09], [-0.39, -1.23, 0.25], [0.11, 0.26, -0.91]]}, {"site": "F4", "mean": -1.05, "tensor": [[-0.94, -0.34, 0.06], [-0.32, -1.3, 0.2], [0.1, 0.23, -0.9]]}, {"site": "F5", "mean": -1.05, "tensor": [[-0.98, 0.08, -0.37], [0.08, -0.8, 0.01], [-0.38, 0.03, -1.36]]}, {"site": "F6", "mean": -1.05, "tensor": [[-1.06, 0.4, 0.21], [0.4, -1.1, -0.26], [0.22, -0.25, -1.0]]}]}, "ground_state": {"method": "r²SCAN+U", "program": "dft", "energy_above_hull_meV_per_atom": 0, "magnetic_order": "antiferromagnetic", "kind_of_order_is_decided_in_this_method": false}, "notes_on_the_results": {"notes": ["The remaining notes are on the crystal's structure and ground state.", "The magnetic order is undecided, since the lowest states are too close to rank with confidence."]}, "run_times": {"this_property": ["HSE06 single point (40 atoms, 12 k-points, spin-polarised): 85 s on 16 vCPUs (Intel Xeon).", "HSE06 DFPT permittivity and Born charges with their ground state (40 atoms, 12 k-points, further k-points of its own for the field's response, spin-polarised): 12 min on 32 vCPUs (Intel Xeon).", "Together these used 6.5 vCPU-hours."]}}